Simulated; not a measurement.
{"formula": "Rb2K2BeAs2", "space_group": "R-3m", "property": "band gap", "method": {"name": "HSE06, without phonons or spin–orbit coupling, but for the values that name the coupling", "program": "dft", "known_error": "In our tests on 150 semiconductors to which it gave 1 to 4 eV, HSE06 missed the measured gap by 0.3 eV on average, and was up to about 1 eV too narrow in ionic ones."}, "notes": ["Coordinates of k are in the reciprocal axes of the conventional cell."], "structure": {"cell": {"a": 5.701, "c": 26.713}, "sites": [["Rb", "6c", 0, 0, 0.2079], ["K", "6c", 0, 0, 0.373], ["Be", "3a", 0, 0, 0], ["As", "6c", 0, 0, 0.0774]], "relaxed_in": "r²SCAN+rVV10", "starting_structure": "a calculated one from the Open Quantum Materials Database"}, "values": {"band_gap_eV": 1.43, "gap_type": "indirect", "valence_top_at": "zone-boundary point k = (0.5, 0, 0.5)", "conduction_bottom_at": "Γ", "least_direct_gap_eV": 1.51, "least_direct_gap_at": "Γ", "band_gap_with_spin_orbit_eV": 1.42}, "ground_state": {"method": "r²SCAN+rVV10", "program": "dft", "energy_above_hull_meV_per_atom": 2, "band_gap_eV": 1.11, "magnetic_order": "none"}, "notes_on_the_results": {"notes": ["The gap with spin–orbit coupling is HSE06's, less the 0.01 eV that the coupling takes from the gap in r²SCAN on this structure."]}, "run_times": {"this_property": ["HSE06 single point with band energies (7 atoms, 64 k-points, bands at 2 k-points): 15 s on 16 vCPUs (Intel Xeon).", "r²SCAN single point, 2 runs (7 atoms): 6 s (32 k-points) and 13 s (196 k-points) on 4 vCPUs (Intel Xeon).", "r²SCAN single point with band energies, 3 runs (7 atoms, 32 k-points): from 6 s (bands at 12 k-points) to 18 s (bands at 47 k-points) on 4 vCPUs (Intel Xeon), summing to 33 s.", "r²SCAN+SOC single point with band energies (7 atoms, 32 k-points, with a search for the band edges over many further k-points): 6 s on 16 vCPUs (Intel Xeon).", "Together these used 9.1 vCPU-minutes.", "Of these, the runs added for a study of the band edges with spin–orbit coupling (methods run: r²SCAN, r²SCAN+SOC) used 5.1 vCPU-minutes.", "A calculation may also rest on runs that weren't added for it."]}}